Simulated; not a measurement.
{"formula": "TiO(SO4)", "space_group": "Pnma", "property": "lattice thermal conductivity", "of": {"temperature_K": 300}, "method": {"name": "harmonic phonons by finite displacements in r²SCAN", "program": "Our DFT code for the forces and phonopy 4.13 for the interpolation, with our own scripts for the force constants and sums", "known_error": "In our tests of r²SCAN, 11 of 136 crystals with a measured structure had an imaginary mode, and in 7 crystals whose lowest mode was at 20i to 73i cm⁻¹, VASP's lay within 9 cm⁻¹ of it."}, "notes": ["Wavevectors q are in the reciprocal axes of the conventional cell.", "The remaining notes are on the crystal's structure and ground state.", "A real form can lie above another if it is made at high pressure or temperature. DFT can also misrank two forms, as r²SCAN puts rutile above anatase, and hcp Co above bcc.", "The gap in r²SCAN is typically 20 to 30% too narrow, by our tests."], "caution": "Some of these results are doubtful; see the notes after them.", "values": {"conductivity_W_per_m_K": null}, "structure": {"cell": {"a": 11.115, "b": 5.254, "c": 6.585}, "sites": [["Ti", "4c", 0.0563, 0.25, 0.1564], ["S", "4c", 0.3449, 0.25, 0.9768], ["O", "4a", 0, 0, 0], ["O", "4c", 0.2146, 0.25, 0.0205], ["O", "4c", 0.4081, 0.25, 0.1741], ["O", "8d", 0.1257, 0.5189, 0.3641]], "relaxed_in": "r²SCAN", "starting_structure": "a measured one from the Crystallography Open Database"}, "ground_state": {"method": "r²SCAN", "program": "our DFT code", "energy_above_hull_meV_per_atom": 6, "magnetic_order": "none"}, "notes_on_the_results": {"notes": ["No conductivity was calculated, since the Boltzmann equation needs every phonon to be real.", "There are imaginary modes at 5 of the 8 wavevectors that were calculated. The lowest calculated mode is 87i cm⁻¹ at q = (1/2, 0, 1/2). It has 95% of its kinetic energy on O. O moves furthest. So the crystal would distort at 0 K, unless zero-point motion prevents it. Heat can make such a structure stable, which harmonic phonons can't show.", "The remaining notes are on the crystal's structure and ground state.", "Its volume ends 6% larger than in the measured structure from which it began, which is beyond the usual error.", "The crystal lies 6 meV per atom above another structure of this formula, one from the Materials Project in space group C2/c."]}, "run_times": {"this_property": ["Our DFT code, r²SCAN single point (28 atoms, 64 k-points): 42 s on 4 vCPUs (AMD EPYC).", "Our DFT code, r²SCAN single point, 112 runs: from 13 s (28 atoms, 64 k-points) to 56 s (56 atoms, 32 k-points) on 16 vCPUs (AMD EPYC), summing to 58 min.", "Our DFT code, r²SCAN DFPT permittivity and Born charges with their ground state (28 atoms, 48 k-points, further k-points of its own for the field's response): 52 s on 16 vCPUs (AMD EPYC).", "phonopy, phonon spectrum and thermal properties from given force constants (28 atoms): 12 s on 4 vCPUs (Intel Xeon).", "phonopy, phonon density of states from given force constants (28 atoms): 2 s on 4 vCPUs (Intel Xeon).", "Together these used 16 vCPU-hours."]}}